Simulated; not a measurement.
{"formula": "CsRb2I2Br", "space_group": "I4/mmm", "property": "band gap", "method": {"name": "HSE06, without phonons or spin–orbit coupling, but for the values that name the coupling", "program": "dft"}, "notes": ["The change that spin–orbit coupling makes to the gap is from HSE06 made self-consistent with it."], "values": {"band_gap_eV": 4.92, "gap_type": "direct", "valence_top_at": "Γ", "conduction_bottom_at": "Γ", "least_direct_gap_eV": 4.92, "band_gap_with_spin_orbit_eV": 4.59, "least_direct_gap_with_spin_orbit_eV": 4.59}, "structure": {"cell": {"a": 5.139, "c": 21.857}, "sites": [["Cs", "2a", 0, 0, 0], ["Rb", "4e", 0, 0, 0.3389], ["I", "4e", 0, 0, 0.1717], ["Br", "2b", 0, 0, 0.5]], "relaxed_in": "r²SCAN+rVV10", "starting_structure": "a calculated one, made by putting other elements into a structure from the Materials Project or the Crystallography Open Database and relaxing it with the learned potential PET-OMat"}, "ground_state": {"method": "r²SCAN+rVV10", "program": "dft", "energy_above_hull_meV_per_atom": 24, "band_gap_eV": 4.38, "band_gap_with_spin_orbit_eV": 4.07, "magnetic_order": "none"}, "notes_on_the_results": {"on_the_method": {"known_error": "In our tests on ten ionic halides to which it gave 4 to 6 eV, HSE06 was 1.1 to 2.6 eV narrower than the measured band gap."}}, "run_times": {"this_property": ["HSE06 single point with band energies (6 atoms, 25 k-points, bands at 4 k-points): 13 s on 16 vCPUs (Intel Xeon).", "HSE06 single point (6 atoms, 25 k-points): 7 s on 16 vCPUs (Intel Xeon).", "HSE06+SOC single point (6 atoms, 25 k-points): 36 s on 16 vCPUs (Intel Xeon).", "Together these used 15 vCPU-minutes."]}}